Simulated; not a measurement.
{"step": "O2* → 2 O*", "covered_by": "(MeCp)*, 3 in the cell, or 1.9 a nm²", "abbreviations": {"MeCp": "methylcyclopentadienyl, C6H7"}, "face": "Rh(111)", "about": "Part of a network of reactions for the thermal atomic layer deposition of Rh on itself. The slab was cut from the crystal at rev-vdW-DF2's lattice (a = 3.811 Å), and is 6.6 Å thick, with its lowest 50% of atoms held. In rev-vdW-DF2's tests of this slab with Cl, CO and an adatom, a finer k-mesh than the energies' moved an energy of adsorption by up to 0.01 eV (0.6%), a wider cell (where the site was the same) by 0.04 eV (2.1%), and more held layers by 0.06 eV (3.0%), where the percentages are of those energies' mean size. The clean slab has no moment in rev-vdW-DF2, but r²SCAN+rVV10 has a magnetic state that is 3 meV an atom lower, which isn't used.", "method": "Plane-wave PAW DFT in our DFT code. rev-vdW-DF2 made the structures and vibrations, from starts that learned potentials proposed, and r²SCAN+rVV10, optB88-vdW and RPBE are single points on those structures. optB88-vdW is close kin to rev-vdW-DF2, so their agreement shows little. RPBE has no dispersion, so it binds large fragments too weakly, to the slab and to each other. A star marks what is adsorbed. Energies are electronic, with no zero-point energy unless they say so. PET-MAD ran with D3 dispersion. The slab is Rh100, with its lowest 50 atoms held, in a cell of 1.57 nm² by 25 Å, with a dipole correction. Its k-mesh is 2×2 shifted for structures and 3×3 for energies, which are extrapolated from a Gaussian smearing of 0.2 eV. Each energy had a search for lower electronic states. rev-vdW-DF2's also tested for a magnet, and the other methods have spin only where it found one. In a bond or a structure the slab's atoms are marked (s) and the layer's (l), and z is from the slab's highest atom under the layer alone. Atoms count as bonded within 1.22 times the sum of their covalent radii plus 0.1 Å, and hollows of different stacking aren't told apart. Wavenumbers are with the slab held still, so by the reduced mass the stretch of a bond to one of its atoms is too low, by up to about half where that atom is much the lighter. The layer is held still too, so the stretch of a heavy atom's bond to one of its light atoms can be several times too low. The layer's copies are spectators, and whatever the equation names is added to them. Every structure has that same count, which stay whole on the slab but are arranged anew, and its energy is taken against the layer alone, as its own search arranged it, which needn't be the lowest way. What is added can squeeze the spectators into the rest of a small cell, which can cost more than on a wide face at this coverage. Only a metal atom that is added, bare or in a complex, may bond to spectators, and not if one of its ligands is their like. Any other bond to one counts as another species, and so as another step. Whether such a layer would form, or last at a process's temperature, isn't tested here. Each reactant and product is at its lowest found, in a cell of its own with the whole layer. But O2* was sought by landing the free molecule, so a lower form may lie behind a barrier. A path may pass through such a form, and the values still count from the given one.", "the_layer_alone_in_rev-vdW-DF2": {"copies_by_their_bonds": {"C to 1 Rh (×5)": 3}}, "search": "The learned potential PET-MAD began 18 scans and 40 guesses with the bonds half made, tried tops in 112 further arrangements of the spectators, and refined the lowest. DFT tried 3 of its lowest paths, and a lower one may exist. Moves between sites, of the spectators too, are taken to be faster than the step.", "known_errors": ["Against 15 barriers of small molecules on Ru, Rh, Ir and NiAl, derived from measurements (three are those of functionals that match molecular beams, one of them RPBE), the mean absolute error was 0.41 eV (46% of the mean size) in rev-vdW-DF2, 0.50 (55%) in r²SCAN+rVV10, 0.35 (39%) in optB88-vdW and 0.16 (18%) in RPBE. On average rev-vdW-DF2 put the 7 from the gas 0.56 eV (77%) too low, the 5 splittings on the surface 0.29 eV (31%) too low and the 3 recombinations 0.28 eV (22%) too high. In rev-vdW-DF2, 29 differences between them of over 0.2 eV (0.87 on average) were 58% off, and 86% had the right sign. So rev-vdW-DF2 missed our pass mark (0.2 eV and 25%, with differences under 50% off and 85% right in sign). RPBE met it. Trends between faces are barely tested. No measured case had a halogen, a precursor or a large ligand, or was on Mo or a silicide.", "That check is of clean faces. Among spectators only two values were checked, water's binding among O on Ru and CO's barrier to burning among O on Rh (with 0.44 of a layer, against the measured 0.5), and the mean absolute error was 0.18 eV (20% of the mean size) in rev-vdW-DF2, 0.33 (37%) in r²SCAN+rVV10, 0.18 (21%) in optB88-vdW and 0.27 (30%) in RPBE. These are too few for a pass.", "A lower arrangement may exist. A fragment that is no step's reactant has seldom had such a start.", "Of 161 random states and tops on covered faces, a search twice as long from another seed found one lower by over 0.1 eV for 29 (18%), by 1.12 eV at most, and only a higher one for 25. It found one for 1 of the 2 that had none.", "In 14 random cases with no spin in the narrower cells, VASP's r²SCAN+rVV10 gave the saddles' heights over their two ends within 0.008 eV of this program's on average (1.0% of their mean size), and 0.04 eV at worst."], "outcome": "The top is a saddle that was converged on DFT's forces, with a negative curvature along its mode. DFT relaxations from its two sides gave the structures before and after it. Those could stop at 0.05 eV/Å, so either may be a shelf and no true minimum.", "top_above_the_reactants_eV": {"covered": {"rev-vdW-DF2": 0.06, "r²SCAN+rVV10": 0.12, "optB88-vdW": 0.05, "RPBE": 0.09, "range": "0.07 eV, of values near zero (0.07 eV without RPBE)"}}, "top_above_the_free_molecule_eV": {"covered": {"rev-vdW-DF2": -1.84, "r²SCAN+rVV10": -1.79, "optB88-vdW": -1.91, "RPBE": -0.94, "range": "0.97 eV, 60% of their mean size (0.12 eV without RPBE)", "signs": "agree"}, "clean": {"rev-vdW-DF2": -1.61, "r²SCAN+rVV10": -1.56, "optB88-vdW": -1.66, "RPBE": -0.81}}, "top_above_the_products_eV": {"covered": {"rev-vdW-DF2": 2.58, "r²SCAN+rVV10": 2.76, "optB88-vdW": 2.54, "RPBE": 2.64, "range": "0.22 eV, 8% of their mean size (0.22 eV without RPBE)"}, "clean": {"rev-vdW-DF2": 2.81, "r²SCAN+rVV10": 3.08, "optB88-vdW": 2.8, "RPBE": 2.69}}, "reaction_energy_eV": {"covered": {"rev-vdW-DF2": -2.52, "r²SCAN+rVV10": -2.64, "optB88-vdW": -2.49, "RPBE": -2.55, "range": "0.15 eV, 6% of their mean size (0.15 eV without RPBE)", "signs": "agree"}}, "rise_of_the_top_from_the_clean_face_eV": {"rev-vdW-DF2": -0.23, "r²SCAN+rVV10": -0.22, "optB88-vdW": -0.25, "RPBE": -0.13, "range": "0.12 eV, 58% of their mean size (0.03 eV without RPBE)", "signs": "agree"}, "rates": {"about": "By transition-state theory, at kT/h over the highest in free energy of the top and the two sides, with no tunnelling, diffusion or count of equivalent paths. Where two fragments meet, a constant is per site, and is to be multiplied by both coverages. The adsorbate's atoms vibrate harmonically on a rigid slab, with imaginary modes and those under 50 cm⁻¹ raised to that, which understates the entropy of what is loosely bound. They leave out the layer's own vibrations and the entropy of its arrangements.", "°C": [200, 300, 400], "forward": {"rev-vdW-DF2_zero_point_change_to_the_top_eV": -0.03, "rev-vdW-DF2_prefactor_over_the_top_at_300_°C_per_s": "7.1e+12", "log10_rate_constant_per_s": {"rev-vdW-DF2": [12.5, 12.6, 12.7], "r²SCAN+rVV10": [11.8, 12.0, 12.2], "optB88-vdW": [12.6, 12.7, 12.7], "RPBE": [12.1, 12.3, 12.4], "range": [0.8, 0.7, 0.5], "range_without_RPBE": [0.8, 0.7, 0.5]}}, "backward": {"rev-vdW-DF2_zero_point_change_to_the_top_eV": -0.04, "rev-vdW-DF2_prefactor_over_the_top_at_300_°C_per_s": "1.6e+13", "log10_rate_constant_per_s": {"rev-vdW-DF2": [-13.9, -9.1, -5.7], "r²SCAN+rVV10": [-15.8, -10.7, -7.1], "optB88-vdW": [-13.5, -8.8, -5.5], "RPBE": [-14.6, -9.7, -6.2], "range": [2.3, 1.9, 1.6], "range_without_RPBE": [2.3, 1.9, 1.6]}}, "from_the_gas": {"about": "Of an ideal gas that is trapped at every collision, and then either leaves or takes this step, on 15 sites a nm². It assumes a free way to where the path begins, which may be a ready hole in the layer, so the real chance may be orders of magnitude lower.", "collisions_per_site_and_s_at_10_Pa": [14000.0, 13000.0, 12000.0], "log10_chance_per_collision_if_the_way_in_is_free": {"rev-vdW-DF2": [0.0, 0.0, 0.0], "r²SCAN+rVV10": [0.0, 0.0, 0.0], "optB88-vdW": [0.0, 0.0, 0.0], "RPBE": [0.0, 0.0, 0.0], "range": [0.0, 0.0, 0.0], "range_without_RPBE": [0.0, 0.0, 0.0]}}}, "in_rev-vdW-DF2": {"apart": {"O2*": "O to 1 Rh; O to 2 Rh", "O*": "O to 3 Rh"}, "along_the_path": {"before": {"eV_against_the_top_on_the_structures_mesh": -0.06, "parting_O1–O2_Å": 1.45, "bonded": "O to 1 Rh; O to 2 Rh"}, "top": {"eV_against_the_top_on_the_structures_mesh": 0.0, "parting_O1–O2_Å": 1.65, "bonded": "O to 1 Rh; O to 2 Rh"}, "after": {"eV_against_the_top_on_the_structures_mesh": -2.46, "parting_O1–O2_Å": 4.13, "bonded": "O to 3 Rh (×2)"}}, "at_the_top": {"bonds_to_the_slab_Å": {"O1–Rh(s)": [1.89], "O2–Rh(s)": [2.04, 2.05]}, "bader_charge_e": -0.97, "bader_charges_e": {"O1": -0.47, "O2": -0.51}, "work_function_eV": {"the_layer_alone": 3.85, "with_it": 4.04}, "wavenumbers_cm-1": "393i 175 237 269 458 527", "to_the_nearest_spectators_Å": ["O1–H(l) 2.61", "O2–H(l) 2.63", "O2–H(l) 2.76"], "structure_Å": "O1 0.00 0.00 1.67; O2 0.02 -1.63 1.41; Rh(s) 0.05 0.62 -0.12; Rh(s) -1.30 -1.74 -0.14; Rh(s) 1.35 -1.76 -0.15; H(l) -1.98 1.59 2.29; H(l) 2.25 -1.16 2.71; H(l) -1.17 -3.96 2.28"}}, "notes": ["Some of the clean face's values are from a cell of another width."], "doubts": ["The barrier to getting through the layer from the gas has no estimate here, and may be what limits this step."], "run_times": ["a search for a fragment's layers with the learned potential PET-MAD (191 atoms): 3,828 s on 16 vCPUs (AMD EPYC).", "anneals by molecular dynamics, and relaxations with a learned potential, and not DFT (139 atoms): 109 s on one shared H100.", "relaxations with a learned potential, and not DFT (139 atoms): 2 s on one shared H100.", "rev-vdW-DF2 relaxation of a slab in our DFT code, 5 runs (139 atoms): 169 to 433 s each on 16 vCPUs (AMD EPYC).", "a run of our DFT code that needed more memory (139 atoms): 1,418 s on 16 vCPUs (AMD EPYC).", "rev-vdW-DF2 single point on a slab in our DFT code, with a search for lower electronic states (139 atoms): 635 s on 32 vCPUs (AMD EPYC).", "a search for a fragment's poses with the learned potential PET-MAD (102 atoms): 197 s on 16 vCPUs (AMD EPYC).", "a search for a step's saddles with the learned potential PET-MAD, 2 runs (102 to 141 atoms): 371 to 1,211 s each on 16 vCPUs (AMD EPYC).", "a search for a fragment's poses among spectators with the learned potential PET-MAD (141 atoms): 357 s on 16 vCPUs (Intel Xeon).", "rev-vdW-DF2 search for a saddle and its ends in our DFT code, with the learned potential PET-MAD choosing the steps (141 atoms): 3,208 s on 16 vCPUs (Intel Xeon).", "rev-vdW-DF2 single point on a slab in our DFT code, with a search for lower electronic states, 3 runs (139 to 141 atoms): 92 to 1,460 s each on 16 vCPUs (AMD EPYC, Intel Xeon).", "r²SCAN+rVV10 single point on a slab in our DFT code, with a search for lower electronic states, 2 runs (139 to 141 atoms): 890 to 1,041 s each on 16 vCPUs (Intel Xeon).", "optB88-vdW single point on a slab in our DFT code, with a search for lower electronic states, 2 runs (139 to 141 atoms): 219 to 456 s each on 16 vCPUs (Intel Xeon).", "RPBE single point on a slab in our DFT code, with a search for lower electronic states, 2 runs (139 to 141 atoms): 117 to 210 s each on 16 vCPUs (AMD EPYC, Intel Xeon).", "rev-vdW-DF2 force constants of an adsorbate by finite differences in our DFT code (141 atoms): 446 s on 16 vCPUs (AMD EPYC)."]}